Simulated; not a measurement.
{"material": "amorphous Ta₆₆Bi₁₄La₁₂Zr₈ oxide", "family": "optical oxide films and glasses", "design": {"base": "Ta", "second": "La", "second_percent": 12, "third": "Zr", "third_percent": 8, "fourth": "Bi", "fourth_percent": 14}, "nominal_atomic_percent": {"Bi": 4.38, "La": 3.75, "O": 68.75, "Ta": 20.62, "Zr": 2.5}, "method": "One cell of this glass, which learned potentials quenched from the melt and DFT then relaxed. One cell's values scatter about the glass's. Springs kept the hot anions from pairing. So fast a quench leaves more disorder than a real glass has, and the composition may really crystallise or unmix. VASP then calculated the cells in r²SCAN+rVV10 at one k-point, without spin. A cell counts as relaxed if no force is over 0.15 eV/Å. A learned potential proposes how the ions follow a strain or a field, and directions in which it slides are pinned. That can leave one cell's modulus a fifth too high. The moduli are Voigt's averages, an upper bound. Neighbours are counted within 1.32 times the cation's usual distance to its three nearest anions, and their means are over the cations. The mean bond length averages each kind of bond's median. The formation energy is from the elements' crystals and molecules, whose runs had their own cutoff and k-meshes, with no correction. The electrons' responses are plain r²SCAN's. The spectrum is of independent electrons on a finer mesh, with the empty bands raised by HSE06's shift. Tauc's line is fitted where α is 30,000 to 200,000 per cm, and no gap is given where it ends well below the cells' lowest transitions. The index is at 633 nm, from ε∞ in a finite field, with that spectrum's dispersion.", "check_against_measurements": {"summary": "Against measurements on dense films and bulk glasses of oxides and oxynitrides, this method's mean error, and its root-mean-square error in a change, were: density 1% low and 5% (45 cases); Young's modulus 18% low and 21% (29 cases); index 1% high and 3% (34 cases); dielectric constant κ 3% low and 37% (76 cases); Tauc gap 13% low and 23% (31 cases, and 1 with no value). Over amorphous materials of all sorts, they were 1% high and 2% for 50 bond lengths, and 1% high and 13% for 53 coordination numbers. No formation energy or thermal conductivity was compared.", "properties": {"density": {"bar": "met", "least_change_taken_as_resolved": "12%"}, "Young's modulus": {"bar": "missed, with an error in a change of 21% (23% among films), against a bar of 11% and 64% for predicting no change", "least_change_taken_as_resolved": "26%"}, "refractive index": {"bar": "missed, with an error in a change of 4.1% among films, against a bar of 3.5% and 19% for predicting no change", "least_change_taken_as_resolved": "7%"}, "dielectric constant κ": {"bar": "missed, with an error in a change of 37% (45% among films), against a bar of 15% and 90% for predicting no change", "least_change_taken_as_resolved": "57%"}, "Tauc gap": {"bar": "missed, with an error in a change of 23%, against a bar of 9% and 39% for predicting no change", "least_change_taken_as_resolved": "26%"}, "mean bond length": {"bar": "missed, with an error in a change of 2.7% among films, against a bar of 2% and 22% for predicting no change", "least_change_taken_as_resolved": "4%"}, "mean coordination number": {"bar": "missed, with an error in a change of 13% (15% among films), against a bar of 10% and 69% for predicting no change", "least_change_taken_as_resolved": "17%"}}}, "atoms_in_the_cell": {"Bi": 4, "La": 4, "O": 68, "Ta": 20, "Zr": 3}, "density_g_per_cm3": 7.36, "youngs_modulus_gpa": 77.628, "mean_coordination": 5.968, "mean_bond_length_angstrom": 2.108, "formation_energy_ev_per_atom": -3.01, "static_dielectric_constant": 20.404, "refractive_index": 2.117, "tauc_gap_ev": 4.458, "bulk_modulus_gpa": 61.437, "shear_modulus_gpa": 30.102, "electronic_dielectric_constant": 4.299, "hse06_gap_between_levels_at_gamma_ev": 4.416, "failures": [], "structure_from_the_learned_potential": {"cubic_cell_side_angstrom": 11.379, "positions_angstrom": {"Bi": [[2.691, 1.295, 0.899], [8.088, 8.92, 2.185], [9.568, 2.668, 8.304], [3.614, 5.856, 9.401]], "La": [[0.911, 0.62, 9.286], [6.483, 1.089, 1.998], [10.349, 5.573, 3.347], [5.775, 0.16, 6.338]], "O": [[2.632, 4.61, 2.974], [4.341, 5.973, 0.112], [6.839, 4.726, 0.073], [4.289, 9.33, 11.012], [9.814, 7.14, 1.428], [3.285, 3.293, 5.245], [1.101, 11.317, 0.118], [8.497, 2.273, 1.377], [3.999, 9.364, 3.636], [8.785, 10.342, 0.765], [8.01, 5.369, 2.454], [2.403, 7.655, 7.76], [8.117, 1.523, 9.471], [7.729, 0.05, 5.068], [1.531, 10.348, 3.719], [10.644, 7.91, 7.509], [5.319, 0.772, 8.57], [1.255, 9.266, 6.138], [10.175, 11.133, 10.416], [2.299, 1.458, 3.457], [8.495, 6.139, 9.832], [3.751, 4.662, 7.279], [1.819, 6.477, 11.222], [0.442, 9.029, 0.831], [10.442, 0.74, 7.878], [10.752, 0.165, 5.212], [4.83, 9.708, 7.976], [1.698, 2.537, 8.004], [3.397, 10.915, 5.832], [4.73, 5.785, 4.718], [10.955, 7.085, 10.17], [5.031, 0.682, 4.062], [7.339, 7.486, 0.746], [10.812, 2.419, 10.698], [8.08, 6.831, 4.571], [10.957, 7.889, 4.575], [4.754, 3.924, 9.771], [9.394, 9.44, 5.704], [0.774, 3.672, 5.285], [5.724, 7.489, 3.184], [3.553, 0.725, 10.44], [4.217, 8.318, 5.927], [6.37, 3.955, 4.414], [2.608, 10.389, 8.707], [8.245, 7.081, 7.485], [2.18, 6.813, 4.825], [3.692, 11.007, 1.849], [0.853, 6.229, 2.085], [6.272, 10.058, 1.888], [5.658, 2.592, 6.861], [9.856, 4.686, 0.766], [7.466, 3.972, 8.653], [0.122, 3.418, 2.615], [6.532, 10.737, 10.32], [6.259, 5.332, 6.708], [1.115, 5.337, 7.448], [5.305, 4.936, 2.116], [10.391, 5.95, 5.805], [10.843, 1.029, 1.778], [3.374, 7.351, 2.248], [3.024, 3.954, 0.486], [8.053, 10.789, 7.83], [5.591, 6.603, 9.079], [6.073, 2.269, 11.16], [8.576, 1.957, 6.591], [4.672, 2.438, 1.724], [8.795, 9.018, 9.662], [10.407, 9.973, 2.804]], "Ta": [[6.365, 5.666, 3.423], [10.223, 2.758, 1.027], [3.886, 7.453, 4.322], [9.279, 7.516, 5.788], [2.794, 5.735, 1.32], [2.984, 9.338, 7.133], [9.135, 0.145, 6.281], [5.073, 4.005, 5.837], [5.029, 3.852, 0.422], [9.589, 7.553, 9.025], [7.016, 5.77, 8.31], [0.166, 7.258, 0.615], [2.04, 3.861, 6.829], [3.37, 11.184, 3.919], [4.537, 10.647, 9.647], [8.217, 5.831, 0.51], [10.772, 10.768, 0.912], [1.708, 3.22, 3.719], [11.297, 9.882, 4.466], [8.285, 10.966, 9.733]], "Zr": [[4.59, 9.081, 1.607], [0.898, 7.104, 6.366], [6.117, 2.478, 9.19]]}}, "structure_relaxed_by_dft": {"cubic_cell_side_angstrom": 11.286, "positions_angstrom": {"Bi": [[2.652, 1.207, 0.873], [8.118, 8.779, 2.398], [9.602, 2.918, 8.344], [3.471, 5.779, 9.29]], "La": [[0.82, 0.434, 9.17], [6.491, 1.172, 2.242], [10.256, 5.351, 3.485], [5.689, 0.119, 6.223]], "O": [[2.722, 4.498, 2.902], [4.251, 5.944, 0.135], [6.782, 4.706, 0.012], [4.522, 9.288, 10.929], [9.67, 7.007, 1.642], [3.204, 3.165, 5.216], [1.106, 10.972, 0.012], [8.513, 2.267, 1.347], [4.081, 9.22, 3.625], [8.982, 9.715, 0.767], [8.004, 5.094, 2.451], [2.397, 7.491, 7.733], [8.071, 1.793, 9.347], [7.74, 0.459, 4.727], [1.527, 10.126, 3.719], [10.515, 7.824, 7.438], [5.105, 0.865, 8.384], [1.232, 9.134, 6.169], [9.985, 11.126, 10.442], [2.227, 1.35, 3.409], [8.388, 6.252, 9.814], [3.617, 4.492, 7.26], [1.625, 6.371, 11.132], [0.538, 8.891, 1.296], [10.002, 0.641, 8.043], [10.827, 0.185, 5.386], [4.88, 9.616, 7.861], [1.398, 2.367, 7.833], [3.336, 10.723, 5.774], [4.651, 5.62, 4.617], [10.757, 7.624, 10.279], [4.923, 0.699, 4.046], [7.192, 7.362, 0.964], [10.816, 2.417, 10.482], [7.98, 6.659, 4.532], [10.833, 7.812, 4.588], [4.768, 3.939, 9.651], [9.2, 9.395, 5.592], [0.717, 3.735, 5.14], [5.688, 7.354, 3.195], [3.554, 0.698, 10.347], [4.208, 8.123, 5.891], [6.343, 3.837, 4.411], [2.659, 10.221, 8.668], [8.087, 7.077, 7.411], [2.132, 6.658, 4.822], [3.653, 10.807, 1.829], [0.825, 6.077, 2.175], [6.349, 10.046, 1.97], [5.769, 2.572, 6.774], [9.848, 4.679, 0.602], [7.458, 4.054, 8.551], [0.174, 3.358, 2.514], [6.628, 10.882, 10.004], [6.067, 5.318, 6.701], [1.007, 5.206, 7.455], [5.369, 4.784, 2.081], [10.26, 5.875, 5.802], [10.866, 1.02, 1.661], [3.319, 7.259, 2.228], [2.96, 3.886, 0.385], [7.768, 11.083, 7.409], [5.416, 6.649, 9.018], [6.028, 2.257, 11.07], [8.993, 2.343, 6.332], [4.539, 2.339, 1.689], [8.597, 9.201, 9.136], [10.256, 10.081, 2.954]], "Ta": [[6.385, 5.537, 3.426], [10.225, 2.746, 0.938], [3.831, 7.31, 4.251], [9.144, 7.481, 5.75], [2.7, 5.65, 1.275], [3.033, 9.187, 7.081], [9.041, 0.496, 6.058], [5.005, 3.943, 5.813], [4.977, 3.789, 0.407], [9.456, 7.644, 8.979], [6.873, 5.823, 8.281], [0.097, 7.213, 0.801], [1.896, 3.741, 6.756], [3.307, 10.991, 3.83], [4.598, 10.593, 9.53], [8.147, 5.77, 0.562], [10.723, 10.574, 0.969], [1.753, 3.147, 3.659], [11.199, 9.789, 4.557], [8.373, 11.142, 9.326]], "Zr": [[4.751, 8.917, 1.598], [0.868, 6.988, 6.35], [6.078, 2.475, 9.08]]}}, "run_times": ["melt and quench on the learned potential PET-MAD-S 1.6 (with VASP's single points, to correct its pressure), 6 runs (99 to 103 atoms): 7,829 to 9,067 s each on 4 vCPUs (AMD EPYC).", "r²SCAN+rVV10 relaxation in VASP, 6 runs (99 to 103 atoms): 656 to 3,435 s each on 16 vCPUs (AMD EPYC, Intel Xeon).", "r²SCAN response to a field in VASP, 4 runs (99 to 102 atoms): 1,529 to 3,345 s each on 16 vCPUs (Intel Xeon).", "r²SCAN response to a field in VASP (again, by damped steps, as the Born charges had missed their sum rule), 4 runs (99 to 102 atoms): 2,303 to 5,988 s each on 16 vCPUs (AMD EPYC, Intel Xeon).", "r²SCAN+rVV10 force constants in VASP, 4 runs (99 to 102 atoms): 649 to 1,115 s each on 16 vCPUs (AMD EPYC, Intel Xeon).", "r²SCAN+rVV10 elastic constants in VASP, 6 runs (99 to 103 atoms): 1,047 to 2,082 s each on 16 vCPUs (AMD EPYC, Intel Xeon).", "HSE06 levels in VASP, 4 runs (99 to 102 atoms): 445 to 640 s each on 16 vCPUs (AMD EPYC, Intel Xeon).", "r²SCAN optical spectrum in VASP, 4 runs (99 to 102 atoms): 738 to 2,422 s each on 16 vCPUs (AMD EPYC, Intel Xeon)."]}